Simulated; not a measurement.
{"formula": "CoPd5", "space_group": "R32", "property": "magnetic ground state among collinear orders", "method": {"name": "r²SCAN", "program": "dft", "known_error": "On metals of V to Ni other than oxides and halides in our tests, it told rightly whether a magnet has a net moment or is an antiferromagnet in 82 of 96, made strong magnets' net moments 14% too large on average, and gave moments to 13 of 22 that have no magnetic order. Its competing phases and elements may have used any of our builds. Put on one zero, their energies agreed within 0.13 meV per atom in nine of ten, but about one magnetic run in fifty ended in another state."}, "notes": ["The moments are spins alone, and a site's is that within a sphere whose radius is about 0.4 of its atom's shortest bond.", "A label such as Pd1 counts that element's sites, in the structure's order.", "Moments that are too large can reverse the polarisation's sign, as they do in iron.", "r²SCAN puts the magnetic metals Cr, Fe and Co too low in energy beside many of their compounds, so one that has been made can seem unstable, most of all where that element is among its competing phases.", "In our tests r²SCAN made most magnetic metals' net moments too large, a few by over half. A weak moment can be several times too large, and even a large one may not be real."], "caution": "Some of these results are doubtful; see the notes after them.", "values": {"magnetic_order": "ferromagnetic", "kind_of_order_is_decided_in_this_method": true, "net_moment_μB_per_formula_unit": 3.79, "magnetisation_T": 0.51, "site_moments_μB": {"Co": 2.41, "Pd1": 0.27, "Pd2": 0.33}, "spin_polarisation_at_fermi_level_percent": -75, "list_of_orders": [{"order": "parallel spins", "energy_meV_per_magnetic_atom": 0}, {"order": "spins opposed in 1/3 of the Co–Co pairs at 4.74 Å and 1/6 at 5.26 Å", "energy_meV_per_magnetic_atom": 49}, {"order": "spins opposed in 2/3 of the Co–Co pairs at 4.74 Å and 1/3 at 5.26 Å", "energy_meV_per_magnetic_atom": 68}, {"order": "spins opposed in 2/3 of the Co–Co pairs at 4.74 Å and 2/3 at 5.26 Å", "energy_meV_per_magnetic_atom": 83}]}, "structure": {"cell": {"a": 4.739, "c": 13.462}, "sites": [["Co", "3a", 0, 0, 0], ["Pd", "6c", 0, 0, 0.3338], ["Pd", "9e", 0.3368, 0, 0.5]], "relaxed_in": "r²SCAN", "starting_structure": "a calculated one from the Alexandria database"}, "ground_state": {"method": "r²SCAN", "program": "dft", "energy_above_hull_meV_per_atom": 43}, "notes_on_the_results": {"notes": ["By their coarse meshes of k-points, the list's energies can be several meV off.", "The polarisation is averaged over about 0.1 eV, and is negative since it favours the minority spin.", "Another structure of this formula, one from Alexandria in space group Cmmm, lies 38 meV per atom below the crystal.", "This is the lowest state found from seven collinear starts. The list's distances and energies, per Co, are from rougher runs with fewer k-points, on the structure relaxed from parallel spins. With the two compared states relaxed and with the full k-points, the best other state of short period (spins opposed in 2/3 of the pairs at 4.74 Å and 1/3 at 5.26 Å) lies 59 meV per Co higher. An order that turns over less often, as with two layers up and two down, or unevenly, as with one spin in four, lies closer to parallel spins, at +49 meV per Co in the rougher runs, but isn't counted as the best other state. The list leaves out further states, from +137 up."]}}